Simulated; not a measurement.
{"formula": "PbBrCl", "space_group": "Pnma", "property": "orbital make-up of the electronic states", "method": {"name": "r²SCAN+rVV10, with Löwdin's projections of the states", "program": "our DFT code", "known_error": "In our tests on 61 crystals, our DFT code and VASP agreed within 0.05 eV on a centre and 1 point on a share nine times in ten, but another choice of orbitals often changes a share by 10 to 60% of itself, and typically moves a centre by 0.1 eV, or by 0.3 for an early metal's d and 0.7 for a metal's p."}, "notes": ["Our DFT code projects the states on free atoms' orbitals, made orthogonal by Löwdin's method, and our own script averages over energy, so counts and shares are approximate.", "A shell's centre is the mean energy of the middle 80% of its filled states, over all its element's atoms, and its marks are the means around their 10% and 90% points. Its count includes its share of the bonds, so a formally empty shell has one too.", "Energies are from the valence-band top, and states are counted down to −17 eV. A shell may have gaps between its marks, so its centre is a mean and needn't be a level. Weight in a distant band can pull a mark far out, and the centre too.", "The shares of the highest filled and the lowest empty state are means over any states that are degenerate with them. Those within 0.3 eV can differ, since a flatter band nearby can outweigh that state.", "The rest of the states lies in shells that aren't named, such as most elements' outer s, or in no orbital, as between the atoms.", "These states are calculated without spin–orbit coupling, which would split Br 4p and Pb 6p.", "The remaining notes are on the crystal's structure and ground state.", "Without spin–orbit coupling, the gap in r²SCAN+rVV10 of a halide of Tl or Pb is typically about 10% too narrow.", "With spin–orbit coupling a gap in r²SCAN+rVV10 is usually too narrow, so it needn't be nearer the real one than the gap without."], "caution": "The crystal's structure or ground state is in some doubt; see the notes after the results.", "values": {"filled_shells": {"Pb 6s": {"electrons_per_atom": 2.0, "centre_eV": -5.95, "lower_mark_eV": -7.1, "upper_mark_eV": -0.7}, "Pb 6p": {"electrons_per_atom": 1.3, "centre_eV": null, "lower_mark_eV": null, "upper_mark_eV": -1.0}, "Br 4p": {"electrons_per_atom": 5.4, "centre_eV": -1.06, "lower_mark_eV": -3.0, "upper_mark_eV": -0.3}, "Cl 3p": {"electrons_per_atom": 5.5, "centre_eV": -1.73, "lower_mark_eV": -3.6, "upper_mark_eV": -0.4}}, "shares_within_0.3_eV_of_the_valence_band_top_percent": {"Br 4p": 57, "Cl 3p": 31, "Pb 6s": 10, "Pb 6p": 2, "the rest": 1}, "shares_within_0.3_eV_of_the_conduction_band_bottom_percent": {"Pb 6p": 78, "Cl 3p": 5, "Br 4p": 5, "Pb 6s": 1, "the rest": 12}, "shares_of_the_highest_filled_state_percent": {"Br 4p": 61, "Cl 3p": 22, "Pb 6s": 16, "Pb 6p": 1, "the rest": 1}, "shares_of_the_lowest_empty_state_percent": {"Pb 6p": 81, "Cl 3p": 4, "Br 4p": 2, "Pb 6s": 1, "the rest": 12}}, "structure": {"cell": {"a": 7.755, "b": 4.572, "c": 9.179}, "sites": [["Pb", "4c", 0.247, 0.25, 0.1045], ["Br", "4c", 0.4719, 0.25, 0.8318], ["Cl", "4c", 0.3585, 0.25, 0.4318]], "relaxed_in": "r²SCAN+rVV10", "starting_structure": "a calculated one from the Materials Project"}, "ground_state": {"method": "r²SCAN+rVV10", "program": "our DFT code", "energy_above_hull_meV_per_atom": 0, "magnetic_order": "none"}, "notes_on_the_results": {"notes": ["Part of Pb 6p lies far down, among the s bands, which pull its lower mark down to −13.9 eV, and can pull its centre too, which comes out at −3.85 eV, so neither is given as a value.", "The remaining notes are on the crystal's structure and ground state.", "Learned potentials relaxed some other structures of this formula and put them higher, and DFT didn't calculate them, so one may still be lower."]}, "run_times": {"this_property": ["Our DFT code, r²SCAN+rVV10 single point with density of states (12 atoms, 72 k-points, 504-point k-mesh for the density of states): 22 s on 16 vCPUs (AMD EPYC)."]}}